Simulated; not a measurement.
{"formula": "SrAl2As2", "space_group": "R-3m", "property": "lattice thermal conductivity", "of": {"temperature_K": 300}, "method": {"name": "the phonons' Boltzmann equation with three-phonon, four-phonon and isotope scattering, and wave-like tunnelling between branches, on forces from r²SCAN+rVV10", "program": "The DFT code, phono3py 4.13 and FourPhonon 1.3, with our own scripts for the force constants", "known_error": "In our test of r²SCAN near 300 K on 44 crystals that are bonded in three dimensions, it lay typically 13% above single crystals' measured values and 50% above polycrystals', and one in ten was off by a factor of 2."}, "notes": ["The conductivity is a mean over directions, for the perfect lattice as it is at 0 K, whether or not that survives to this temperature.", "The force constants were fitted to the forces in 114 randomly displaced supercells, with Born charges found by perturbation theory with r²SCAN.", "The strongest bonds set the cubic forces' share, which says little of a loosely held atom.", "The carriers' medians are weighted by the heat that each mode carries, and that of the free path needn't be the product of the other two. These medians follow whichever modes still carry the heat, so more scattering can raise them.", "Branches are counted from the lowest at each wavevector.", "The phonons' mesh has 2,601 wavevectors, and a listed mode's share of the heat is that of all its equivalent wavevectors together. The modes nearest Γ also stand for the longer waves that the mesh misses, so their shares, and those of the lowest frequencies, depend on the mesh.", "Tunnelling between branches is in the conductivity, and is left out of the shares of the heat and of the medians.", "The grains' walls are taken to scatter every phonon. The values by axis within one grain include tunnelling.", "The crystal is taken as perfectly ordered, and any mixing of its elements on one kind of site, as in a solid solution, would usually lower the conductivity, and greatly if their masses differ widely.", "Wavevectors q are in the reciprocal axes of the conventional cell."], "caution": "The crystal's structure or ground state is in some doubt; see the notes after the results.", "structure": {"cell": {"a": 4.035, "c": 26.136}, "sites": [["Sr", "3a", 0, 0, 0], ["Al", "6c", 0, 0, 0.4511], ["As", "6c", 0, 0, 0.2538]], "relaxed_in": "r²SCAN+rVV10", "starting_structure": "a calculated one from the Alexandria database"}, "values": {"conductivity_W_per_m_K": 12, "conductivity_by_axis_W_per_m_K": {"a": 13, "b": 13, "c": 11}, "isotopically_pure_conductivity_W_per_m_K": 12, "conductivity_in_100_nm_grains_W_per_m_K": 7.9, "conductivity_by_axis_within_one_100_nm_grain_W_per_m_K": {"a": 8.7, "b": 8.7, "c": 6.3}, "frequency_below_which_heat_is_carried_in_100_nm_grains_cm-1": {"50%": 93, "90%": 147}, "percent_of_heat_by_the_lowest_three_branches_in_100_nm_grains": 57, "lattice_thermal_diffusivity_mm2_per_s": 8.0, "isochoric_heat_capacity_MJ_per_m3_K": 1.55, "heat_carriers": {"median_free_path_nm": 41, "median_speed_km_per_s": 2.5, "median_lifetime_ps": 17, "percent_of_heat_capacity_that_carries_half_the_heat": 4.2}, "frequency_below_which_heat_is_carried_cm-1": {"50%": 80, "90%": 139}, "percent_of_heat_by_frequency_cm-1": {"0 to 20": 5, "20 to 40": 14, "40 to 60": 15, "60 to 80": 16, "80 to 100": 17, "100 to 120": 11, "120 to 140": 13, "140 to 160": 5, "over 160": 4}, "percent_of_heat_by_branch": {"1": 24, "2": 23, "3": 20, "4": 9, "5": 9, "6": 5, "7 to 15": 10}, "modes_that_carry_the_most_heat": [{"branch": 2, "at": "q = (1/17, 0, 1/3)", "equivalent_wavevectors": 6, "frequency_cm-1": 22, "speed_km_per_s": 3.2, "lifetime_ps": 170, "percent_of_heat": 1.8}, {"branch": 3, "at": "q = (1/17, 0, 0)", "equivalent_wavevectors": 6, "frequency_cm-1": 32, "speed_km_per_s": 5.8, "lifetime_ps": 42, "percent_of_heat": 1.8}, {"branch": 1, "at": "q = (1/17, 0, 1/3)", "equivalent_wavevectors": 6, "frequency_cm-1": 19, "speed_km_per_s": 2.7, "lifetime_ps": 240, "percent_of_heat": 1.7}, {"branch": 1, "at": "q = (1/17, 0, 0)", "equivalent_wavevectors": 6, "frequency_cm-1": 17, "speed_km_per_s": 3.2, "lifetime_ps": 100, "percent_of_heat": 1.3}, {"branch": 2, "at": "q = (1/17, 0, 0)", "equivalent_wavevectors": 6, "frequency_cm-1": 19, "speed_km_per_s": 3.6, "lifetime_ps": 78, "percent_of_heat": 1.3}, {"branch": 3, "at": "q = (0, 1/17, 1/3)", "equivalent_wavevectors": 6, "frequency_cm-1": 35, "speed_km_per_s": 4.9, "lifetime_ps": 52, "percent_of_heat": 1.3}, {"branch": 1, "at": "q = (1/17, 1/17, 1/3)", "equivalent_wavevectors": 12, "frequency_cm-1": 30, "speed_km_per_s": 3.2, "lifetime_ps": 60, "percent_of_heat": 1.0}, {"branch": 1, "at": "q = (0, 1/17, 2/3)", "equivalent_wavevectors": 6, "frequency_cm-1": 31, "speed_km_per_s": 3.0, "lifetime_ps": 130, "percent_of_heat": 0.9}], "heat_capacity_weighted_anharmonic_linewidth_percent_of_frequency": 0.76, "cubic_forces_at_classical_thermal_displacements_percent_of_harmonic": 18, "four_phonon_percent_of_heat_carrying_phonons_scattering": 8, "tunnelling_percent_of_conductivity": 1}, "ground_state": {"method": "r²SCAN+rVV10", "program": "dft", "energy_above_hull_meV_per_atom": 47, "magnetic_order": "none"}, "notes_on_the_results": {"notes": ["The conductivity would be 9% higher without four-phonon scattering, and unchanged in the relaxation-time approximation.", "Our own correction for the longest sound waves, which phono3py's mesh samples poorly, gives 6% of the conductivity.", "By the fitted force constants, the lowest optical mode at Γ is 90 cm⁻¹, moving the atoms mostly perpendicular to c, with 71% of its kinetic energy on As and 29% on Al; and the lowest mode of the waves that double the cell, at q = (0, 0, 3/2), is 48 cm⁻¹, moving the atoms mostly perpendicular to c, with 45% of its kinetic energy on As, 41% on Sr and 14% on Al. A mode can be low because its atoms are heavy, so these shares needn't show which atom is held most loosely.", "A separate calculation of its harmonic spectrum, by frozen waves, found no imaginary mode at its own wavevectors.", "The remaining notes are on the crystal's structure and ground state.", "Another structure of this formula, one built by analogy with a form of SrGa₂As₂, in space group P2/m, lies 7 meV per atom below the crystal.", "In r²SCAN+rVV10, a gap as narrow as this crystal's is often half the real one, or less."]}, "run_times": {"this_property": ["Drawing of randomly displaced supercells: 1 s on 4 vCPUs (AMD EPYC).", "r²SCAN+rVV10 single point, 118 runs: from 7 s (20 atoms, 3×3×3 k-mesh) to 77 s (30 atoms, 72 k-points) on 16 vCPUs (Intel Xeon), summing to 42 min.", "r²SCAN DFPT permittivity and Born charges with their ground state (5 atoms, 242 k-points, 1,323-point k-mesh for the density and further k-points of its own for the field's response): 54 s on 16 vCPUs (Intel Xeon).", "phono3py and FourPhonon, phonon Boltzmann transport with three-phonon scattering and randomly sampled four-phonon processes, after a fit of force constants to given forces (5 atoms, 2,601 three-phonon q-points): 2.2 min on 16 vCPUs (Intel Xeon).", "Together these used 12 vCPU-hours."]}}